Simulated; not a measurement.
{"material": "amorphous SiO₂/largely crystalline HfO₂ with an oxide layer of 75% Sr and 25% Ca", "family": "dipole layers between amorphous silica and largely crystalline hafnia", "design": {"dopant": "Sr", "codopant": "Ca", "share": 25}, "added_cations_1e14_per_cm2": {"Ca": 1.81, "Sr": 5.44}, "method": "Learned potentials made this structure. NEP89 quenched the two films, and PET-MAD relaxed them, and then, with every mass set to 25 u, melted the middle of the stack at 5000 K, held it at 3200 K for 4.5 ps, cooled it to 1400 K in 9 ps and then to 100 K, and relaxed it. r²SCAN at 500 eV (PAW, Γ point, dipole correction) then relaxed it for up to 12 steps, towards 0.12 eV/Å. Atoms tagged 0 stayed where the potentials put them, and those tagged 2 moved as one body. The undoped stacks' and crystalline oxides' values were calculated beforehand in the DFT code, with the same PAW files. A threshold shift is the vacuum step of a blank, which is the same stack with a layer of HfO₂, less this stack's.", "check_against_measurements": "This method missed its check: for six elements, differences between mean shifts were 0.32 V off, where 0.25 was allowed and predicting no change gives 0.44. That supports a large change's direction, and not its size. The other quantities are unchecked. No measured shift was compared for Ca. Measured with Sr alone, in other stacks: the most negative of five caps of unknown dose (Kirsch et al., Applied Physics Letters, 2008), whose shifts were 0.25 to 0.6 V in size (Sivasubramani et al., VLSI Symposium 2007).", "limits": "There is no silicon channel, gate metal or fixed charge, and the layer was put at the interface by hand. The potentials have no explicit long-range electrostatics. PET-MAD's energies favour large dipoles more than r²SCAN's do, so it probably exaggerates differences between layers. The slab's free faces can set its gap. The melt's height is fixed by an assumed volume for each oxide, which the added thickness mostly repeats.", "note": "This is one small glass. Its step scatters from glass to glass by 0.6 to 1.2 V, depending on the layer, so only the mean of many is a prediction. A state's shares are as the DFT code divides it among the atoms, and another division would give other shares.", "zero_of_the_shifts": "The blank only adds HfO₂ to HfO₂, which should shift nothing, yet its vacuum step lies 0.26 ± 0.05 V from that of the stack with no layer, for an unknown cause. So the zero of these shifts is unsure by about that much, and those from the blank were mostly more negative than the measured ones.", "threshold_shift_of_all_cells_V": {"mean": -1.085, "standard_error": 0.088, "cells": 127, "mean_from_the_stack_with_no_layer": -0.816}, "r2SCAN": {"vacuum_step_hafnia_less_silica_eV": -1.038, "slab_gap_eV": 3.53, "highest_filled_state_shares": {"Si": 0.0, "O": 0.95, "Hf": 0.05, "Sr": 0.0, "Ca": 0.0}, "lowest_empty_state_shares": {"Si": 0.0, "O": 0.42, "Hf": 0.58, "Sr": 0.0, "Ca": 0.0}, "threshold_shift_V": -0.123, "largest_force_left_eV_per_angstrom": 0.063, "dopants": {"Ca": {"effective_coordination_number": 5.61, "oxygen_bond_angstrom": 2.322, "share_of_its_oxygens_on_Si": 0.83, "share_of_its_oxygens_on_Hf": 0.42}, "Sr": {"effective_coordination_number": 5.41, "oxygen_bond_angstrom": 2.544, "share_of_its_oxygens_on_Si": 0.74, "share_of_its_oxygens_on_Hf": 0.41}}, "Si_O_Si_bridges": 38, "oxygens_on_one_Si": 20, "O_O_bonds": 0}, "structure_from_the_learned_potentials": {"cell_angstrom": [10.5, 10.5, 29.0], "elements": "Si Si O O Si O Si O Si Si O O O O O O Si O O Si O O Si O O O O O Si O O O O Si O O Si Si O O Si O Si Si O O Si Si O O O O O O Si O O O O O O O Si O O Si O Si Si O O Si O O O O O O Hf O Hf O O O Hf O O O O O O O Hf O O Hf O O O Hf O Hf Hf Hf Hf O Hf O Hf Hf O Hf O O O O O Hf O O Hf Hf O O Hf Hf O O O O O O O O O Hf Hf O O O Hf O Hf Hf Sr O Ca Sr O O O Sr Sr Ca O Sr Sr O O O", "tags": "0101000011100001110111100100111111100110000111000101011000111001111011102221111221112111112212221111212212212112212121122121211112111222112111121111111111111111", "positions_angstrom": [[4.026, 0.804, 6.031], [0.222, 4.278, 11.218], [7.85, 9.579, 5.185], [7.944, 6.523, 9.752], [6.425, 9.243, 5.942], [7.815, 1.216, 8.398], [9.622, 6.257, 5.86], [5.628, 2.714, 8.678], [4.954, 9.242, 12.702], [2.749, 2.76, 10.447], [0.816, 5.753, 11.63], [0.784, 2.546, 5.34], [5.471, 4.987, 5.391], [0.204, 5.222, 5.16], [9.85, 6.064, 7.479], [6.172, 10.214, 12.427], [7.178, 2.491, 9.24], [2.09, 9.968, 9.534], [6.724, 6.075, 7.452], [7.185, 5.423, 8.843], [10.331, 4.441, 9.644], [3.506, 4.101, 9.97], [10.048, 8.604, 15.701], [9.876, 7.841, 5.513], [8.093, 5.905, 5.35], [3.564, 9.812, 11.951], [2.8, 4.302, 5.279], [1.184, 4.244, 7.352], [8.627, 7.868, 10.421], [7.235, 2.287, 10.796], [1.516, 6.288, 9.063], [3.701, 1.954, 11.402], [2.175, 2.013, 9.131], [4.755, 4.067, 8.953], [5.768, 5.168, 9.65], [3.598, 0.368, 7.564], [8.024, 10.09, 8.308], [1.07, 6.913, 10.496], [4.944, 7.666, 12.55], [4.524, 2.376, 5.875], [1.084, 0.961, 5.643], [5.212, 10.276, 5.558], [9.383, 9.387, 5.754], [5.262, 9.164, 15.722], [9.561, 3.904, 12.281], [2.302, 3.058, 15.803], [1.238, 4.073, 5.741], [2.177, 0.593, 8.353], [4.113, 4.438, 7.532], [10.262, 1.548, 13.412], [6.049, 7.687, 5.544], [2.241, 7.829, 11.081], [2.629, 0.649, 5.162], [8.215, 9.319, 9.734], [9.228, 2.798, 13.516], [6.734, 9.429, 7.545], [9.28, 9.691, 7.36], [1.032, 0.646, 7.231], [7.856, 3.948, 8.71], [1.428, 3.19, 11.365], [10.231, 7.749, 10.19], [10.432, 10.447, 5.062], [4.257, 4.004, 5.974], [4.424, 2.128, 14.41], [8.223, 7.889, 11.948], [2.202, 9.469, 11.087], [6.272, 10.335, 16.24], [0.467, 5.274, 8.372], [3.524, 1.929, 15.67], [9.604, 3.474, 14.955], [1.048, 9.934, 12.084], [6.55, 6.152, 5.858], [5.393, 9.9, 23.127], [7.859, 8.481, 21.784], [2.843, 10.024, 23.24], [1.258, 1.438, 17.724], [1.283, 4.861, 17.637], [0.041, 1.256, 21.183], [2.502, 3.214, 17.975], [10.366, 10.052, 23.283], [9.695, 1.478, 22.93], [0.718, 9.691, 15.977], [0.11, 8.362, 21.215], [5.324, 8.44, 20.966], [9.462, 4.815, 22.797], [9.186, 9.951, 19.008], [4.123, 8.995, 16.918], [0.118, 4.9, 21.181], [3.844, 3.158, 19.574], [1.212, 3.155, 19.567], [2.954, 6.682, 23.168], [7.883, 4.629, 21.613], [5.067, 1.574, 19.216], [0.458, 3.14, 23.076], [8.328, 6.507, 23.258], [6.614, 10.086, 21.557], [6.293, 3.056, 18.702], [5.748, 4.954, 14.359], [6.768, 6.247, 19.648], [2.592, 6.492, 17.817], [5.423, 1.425, 21.321], [5.117, 8.75, 18.935], [4.098, 8.364, 22.678], [1.788, 3.136, 21.551], [8.03, 9.949, 17.17], [2.611, 8.391, 21.264], [1.499, 10.087, 21.634], [3.897, 4.763, 17.521], [4.15, 1.178, 22.931], [10.161, 1.325, 19.045], [1.327, 6.574, 19.509], [9.52, 8.156, 22.835], [0.268, 6.567, 23.139], [3.836, 10.354, 18.997], [2.688, 4.929, 21.323], [9.23, 3.056, 19.211], [5.676, 1.868, 23.938], [5.323, 4.804, 19.07], [6.397, 10.445, 19.511], [8.545, 3.087, 23.639], [6.824, 6.456, 21.74], [10.244, 4.766, 19.091], [7.934, 0.997, 22.209], [9.303, 6.697, 19.453], [4.217, 5.065, 22.832], [7.89, 6.604, 18.003], [6.366, 5.411, 17.247], [1.202, 10.082, 19.506], [1.644, 8.277, 17.746], [3.374, 3.142, 23.001], [8.946, 1.241, 17.206], [4.244, 6.903, 18.849], [5.283, 5.021, 21.152], [5.446, 6.894, 23.114], [2.628, 1.273, 21.409], [1.581, 6.591, 21.569], [5.005, 5.9, 15.782], [6.855, 8.393, 17.98], [5.906, 4.42, 23.618], [4.056, 1.864, 17.255], [2.373, 10.155, 17.484], [9.394, 8.097, 17.188], [0.044, 8.353, 19.088], [6.735, 2.934, 22.699], [8.573, 10.282, 12.622], [8.769, 9.536, 15.271], [5.773, 1.964, 12.533], [2.274, 8.298, 14.044], [5.885, 7.672, 15.524], [2.665, 0.53, 15.576], [0.071, 7.421, 14.79], [7.588, 3.292, 16.411], [2.19, 1.346, 13.088], [0.186, 1.428, 15.68], [7.729, 2.278, 13.623], [6.562, 6.084, 12.332], [0.657, 5.143, 15.3], [2.978, 6.513, 15.763], [4.493, 9.5, 14.324], [9.11, 5.129, 17.375]]}, "structure_after_r2SCAN": {"cell_angstrom": [10.5, 10.5, 29.0], "elements": "Si Si O O Si O Si O Si Si O O O O O O Si O O Si O O Si O O O O O Si O O O O Si O O Si Si O O Si O Si Si O O Si Si O O O O O O Si O O O O O O O Si O O Si O Si Si O O Si O O O O O O Hf O Hf O O O Hf O O O O O O O Hf O O Hf O O O Hf O Hf Hf Hf Hf O Hf O Hf Hf O Hf O O O O O Hf O O Hf Hf O O Hf Hf O O O O O O O O O Hf Hf O O O Hf O Hf Hf Sr O Ca Sr O O O Sr Sr Ca O Sr Sr O O O", "tags": "0101000011100001110111100100111111100110000111000101011000111001111011102221111221112111112212221111212212212112212121122121211112111222112111121111111111111111", "positions_angstrom": [[4.026, 0.804, 6.031], [0.182, 4.294, 11.19], [7.85, 9.579, 5.185], [7.923, 6.536, 9.75], [6.425, 9.243, 5.942], [7.815, 1.216, 8.398], [9.622, 6.257, 5.86], [5.628, 2.714, 8.678], [4.865, 9.336, 12.62], [2.728, 2.794, 10.439], [0.797, 5.753, 11.636], [0.784, 2.546, 5.34], [5.471, 4.987, 5.391], [0.204, 5.222, 5.16], [9.85, 6.064, 7.479], [6.107, 10.287, 12.402], [7.179, 2.489, 9.238], [2.014, 9.925, 9.464], [6.724, 6.075, 7.452], [7.178, 5.424, 8.843], [10.302, 4.456, 9.622], [3.484, 4.126, 9.948], [9.906, 8.809, 15.576], [9.876, 7.841, 5.513], [8.093, 5.905, 5.35], [3.536, 9.885, 11.773], [2.8, 4.302, 5.279], [1.184, 4.244, 7.352], [8.606, 7.877, 10.425], [7.247, 2.268, 10.791], [1.511, 6.285, 9.076], [3.677, 2.016, 11.411], [2.178, 2.002, 9.141], [4.75, 4.064, 8.95], [5.76, 5.165, 9.649], [3.598, 0.368, 7.564], [8.024, 10.09, 8.308], [1.047, 6.912, 10.5], [4.855, 7.757, 12.515], [4.524, 2.376, 5.875], [1.084, 0.961, 5.643], [5.212, 10.276, 5.558], [9.383, 9.387, 5.754], [5.087, 9.365, 15.601], [9.467, 3.971, 12.193], [2.181, 3.292, 15.69], [1.238, 4.073, 5.741], [2.177, 0.593, 8.353], [4.113, 4.438, 7.532], [10.153, 1.652, 13.33], [6.049, 7.687, 5.544], [2.196, 7.843, 11.1], [2.629, 0.649, 5.162], [8.213, 9.33, 9.736], [9.13, 2.908, 13.452], [6.734, 9.429, 7.545], [9.28, 9.691, 7.36], [1.032, 0.646, 7.231], [7.848, 3.95, 8.714], [1.382, 3.203, 11.332], [10.205, 7.737, 10.201], [10.432, 10.447, 5.062], [4.257, 4.004, 5.974], [4.312, 2.316, 14.32], [8.175, 7.918, 11.941], [2.149, 9.483, 11.019], [6.106, 10.542, 16.079], [0.467, 5.274, 8.372], [3.403, 2.167, 15.578], [9.54, 3.636, 14.856], [1.01, 9.962, 12.029], [6.55, 6.152, 5.858], [5.187, 10.157, 23.004], [7.653, 8.738, 21.662], [2.638, 10.281, 23.118], [1.112, 1.678, 17.628], [1.115, 5.099, 17.494], [-0.171, 1.518, 21.055], [2.337, 3.461, 17.862], [10.16, 10.309, 23.161], [9.489, 1.734, 22.808], [0.562, 9.91, 15.854], [-0.097, 8.605, 21.092], [5.117, 8.699, 20.842], [9.256, 5.072, 22.675], [9.01, 10.185, 18.86], [3.956, 9.219, 16.801], [-0.089, 5.154, 21.058], [3.663, 3.401, 19.467], [1.031, 3.42, 19.44], [2.749, 6.938, 23.045], [7.677, 4.886, 21.491], [4.902, 1.832, 19.095], [0.253, 3.397, 22.954], [8.122, 6.764, 23.136], [6.409, 10.342, 21.435], [6.126, 3.307, 18.596], [5.657, 5.112, 14.322], [6.581, 6.51, 19.531], [2.417, 6.735, 17.699], [5.217, 1.682, 21.199], [4.954, 9.003, 18.809], [3.892, 8.621, 22.556], [1.582, 3.393, 21.429], [7.875, 10.181, 17.0], [2.405, 8.648, 21.142], [1.294, 10.344, 21.511], [3.732, 5.01, 17.418], [3.944, 1.434, 22.809], [9.978, 1.567, 18.911], [1.14, 6.801, 19.377], [9.314, 8.413, 22.713], [0.062, 6.824, 23.017], [3.663, 10.602, 18.865], [2.482, 5.186, 21.201], [9.056, 3.3, 19.062], [5.47, 2.125, 23.816], [5.156, 5.048, 18.962], [6.21, 10.696, 19.394], [8.34, 3.344, 23.517], [6.618, 6.713, 21.618], [10.071, 5.019, 18.957], [7.728, 1.254, 22.087], [9.116, 6.949, 19.341], [4.012, 5.322, 22.71], [7.713, 6.858, 17.892], [6.199, 5.651, 17.152], [1.01, 10.324, 19.39], [1.471, 8.509, 17.634], [3.168, 3.398, 22.879], [8.797, 1.465, 17.06], [4.063, 7.157, 18.727], [5.088, 5.27, 21.034], [5.241, 7.15, 22.992], [2.422, 1.53, 21.287], [1.376, 6.848, 21.447], [4.853, 6.095, 15.685], [6.696, 8.655, 17.86], [5.7, 4.677, 23.496], [3.941, 2.147, 17.15], [2.203, 10.376, 17.373], [9.237, 8.328, 17.061], [-0.145, 8.597, 18.966], [6.529, 3.191, 22.577], [8.499, 10.367, 12.528], [8.614, 9.707, 15.117], [5.716, 2.038, 12.504], [2.14, 8.364, 13.905], [5.722, 7.877, 15.427], [2.534, 0.772, 15.51], [-0.062, 7.613, 14.686], [7.462, 3.538, 16.272], [2.116, 1.372, 13.037], [0.084, 1.644, 15.585], [7.622, 2.441, 13.622], [6.468, 6.168, 12.264], [0.576, 5.332, 15.122], [2.827, 6.706, 15.632], [4.299, 9.667, 14.199], [8.931, 5.386, 17.255]]}, "run_times": ["melt and quench of 2 cells with the learned potential PET-MAD, 64 runs (160 atoms): 2,532 to 5,174 s each on 4 vCPUs (AMD EPYC, Intel Xeon).", "r²SCAN relaxation, 127 runs (160 atoms): 103 to 1,049 s each on 16 vCPUs (AMD EPYC, Intel Xeon).", "HSE06 single point, 4 runs (160 atoms): 415 to 643 s each on 16 vCPUs (AMD EPYC)."]}